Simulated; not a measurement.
{"formula": "Rb2CoCrSe4", "space_group": "Fddd", "property": "relaxed structure and formation energy", "method": {"name": "r²SCAN+rVV10", "program": "dft"}, "notes": ["A learned potential took the relaxation's first steps, and DFT finished it. No distortion of lower symmetry was looked for, except any that an order of spins or orbitals brings, so the crystal may be unstable against one.", "The hull is built from a list of measured and predicted phases of these elements, in the same method. Most of those were relaxed by a learned potential and then loosely by DFT, which in a few left the potential's cell as it was.", "In our tests the cohesive energies of 22 transition metals missed by 0.4 eV per atom on average, and a compound carries its elements' errors in proportion.", "Our list of phases has no other structure of this formula, so none was compared.", "r²SCAN's large moments can open a gap in a chalcogenide or pnictide of Fe, Co or Ni that is really a metal, as FeSe is, though a real gap may also be over twice as wide.", "r²SCAN+rVV10 can choose the wrong magnetic order, or give one to a crystal that really has none."], "structure": {"origin_choice": 2, "cell": {"a": 5.608, "b": 13.537, "c": 24.06}, "sites": [["Rb", "16g", 0.125, 0.125, 0.4448], ["Co", "8a", 0.125, 0.125, 0.125], ["Cr", "8b", 0.125, 0.125, 0.625], ["Se", "32h", 0.119, 0.2797, 0.9312]], "relaxed_in": "r²SCAN+rVV10", "before_relaxation": {"source": "a calculated one from the Alexandria database", "space_group": "Fddd", "origin_choice": 2, "cell": {"a": 5.628, "b": 13.899, "c": 24.815}, "sites": [["Rb", "16g", 0.125, 0.125, 0.4468], ["Co", "8a", 0.125, 0.125, 0.125], ["Cr", "8b", 0.125, 0.125, 0.625], ["Se", "32h", 0.1202, 0.2803, 0.9279]]}}, "values": {"formation_energy_eV_per_atom": -0.885, "energy_above_hull_meV_per_atom": 43, "cohesive_energy_eV_per_atom": 3.54, "band_gap_eV": 0.13, "gap_is_direct": false, "least_direct_gap_eV": 0.39, "density_g_per_cm3": 4.35, "volume_Å3_per_atom": 28.54, "magnetic_order": "antiferromagnetic", "kind_of_order_is_decided_in_this_method": true, "net_moment_μB_per_formula_unit": 0.0, "dimensions_of_bonding": 3, "is_polar": false, "nearest_neighbours_Å": {"Cr–Se": 2.32, "Co–Se": 2.36, "Rb–Se": 3.49}, "neighbours": {"Rb": "8 Se at 3.49 to 3.69 Å", "Co": "4 Se at 2.36 Å and 2 Cr at 2.80 Å [CoSe₄ tetrahedron, angles 105 to 114°]", "Cr": "4 Se at 2.32 Å and 2 Co at 2.80 Å [CrSe₄ tetrahedron]", "Se": "1 Cr at 2.32 Å, 1 Co at 2.36 Å (Cr–Se–Co 74°) and 4 Rb at 3.49 to 3.69 Å"}, "lowest_mixture_of_other_formulas": [{"formula": "RbCrSe2", "space_group": "R-3m", "share_of_atoms": 0.5, "formation_energy_eV_per_atom": -1.104, "structure_is_by_analogy": true}, {"formula": "Rb2Co3Se4", "space_group": "Ibam", "share_of_atoms": 0.338, "formation_energy_eV_per_atom": -0.716, "structure_is_by_analogy": true}, {"formula": "Rb2Se3", "space_group": "Cmc2_1", "share_of_atoms": 0.125, "formation_energy_eV_per_atom": -0.967, "structure_is_from": "the Materials Project"}, {"formula": "CoSe2", "space_group": "Pnnm", "share_of_atoms": 0.037, "formation_energy_eV_per_atom": -0.363, "structure_is_from": "the Materials Project"}], "energy_above_that_mixture_meV_per_atom": 43}, "notes_on_the_results": {"notes": ["Through its 4 Se, Co shares edges with 2 Cr. Through its 4 Se, Cr shares edges with 2 Co. That count leaves out Rb.", "The formation energy is relative to bcc Rb, ferromagnetic fcc Co (lower in r²SCAN+rVV10 than its usual form), antiferromagnetic bcc Cr and trigonal Se.", "The band gap is indirect, from the zone-boundary point k = (0.5, 0.5, 0.5) to the zone-boundary point k = (0, 0, 1). The least direct gap lies at a point near k = (0.4, 0, 1). Here k is in the reciprocal axes of the conventional cell."], "on_the_method": {"known_error": "On compounds with a large volume per atom in our tests, it missed measured formation enthalpies by 0.06 eV per atom and volumes by 1.7% on average. Its competing phases and elements may have used any of our builds. Put on one zero, their energies agreed within 0.13 meV per atom in nine of ten, but about one magnetic run in fifty ended in another state."}}, "run_times": {"relaxation_and_ground_state": ["The learned potential PET-OMat, first guess at the structure, which DFT may not use (16 atoms): 18 s on 4 vCPUs (AMD EPYC).", "r²SCAN+rVV10 single point, 2 runs (16 atoms): 23 s (48 k-points, light settings) and 50 s (20 k-points, spin-polarised) on 4 vCPUs (Intel Xeon).", "r²SCAN+rVV10 single point, 23 runs (spin-polarised): from 16 s (16 atoms, 48 k-points, light settings) to 1.9 min (32 atoms, 80 k-points, light settings) on 16 vCPUs, summing to 17 min.", "r²SCAN+rVV10 relaxation, 6 runs (spin-polarised): from 16 s (16 atoms, 48 k-points, 2 steps) to 4.9 min (32 atoms, 60 k-points, 10 steps) on 16 vCPUs, summing to 16 min.", "r²SCAN+rVV10 single point, 4 runs (16 atoms, 48 k-points, spin-polarised, light settings): 30 to 72 s each on 16 vCPUs (Intel Xeon), summing to 3.2 min.", "r²SCAN+rVV10 single point with band energies, 2 runs (16 atoms, 120 k-points, spin-polarised): 46 s (bands at 74 k-points) and 85 s (bands at 36 k-points) on 16 vCPUs.", "Together these used 10 vCPU-hours."]}}